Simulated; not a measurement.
{"formula": "SrBiMnFeO6", "space_group": "R3", "property": "surface energy and band edges", "of": {"face": "(0 0 0 1)", "terminations": ["half a plane of O, with Mn at 1.05 Å beneath it as cut", "half a plane of O, with Bi at 0.37 Å beneath it as cut"]}, "method": {"name": "r²SCAN+U (U = 1.7 eV on Mn and 2.5 eV on Fe) on a slab", "program": "dft"}, "notes": ["The cut leaves half of one plane on each side, and a face that ends in a whole plane can have very different values.", "The cut breaks 11.4 Sr–O (2.71 to 2.80 Å), 5.7 Bi–O (2.47 Å), 5.7 Fe–O (2.03 Å) and 5.7 Mn–O (1.89 Å) bonds per nm², for the two new faces together.", "The slab's two sides differ, so its energy and stress are their means, and any pair of numbers is in the order of the terminations.", "With a U, the d or f electrons at a face may have several states, and no other was sought.", "The slab is bare and stoichiometric. A learned potential (PET-OMat) chose its cut.", "The values leave out spin–orbit coupling.", "The remaining notes are on the crystal's structure and ground state.", "In our tests on oxides, the gap in r²SCAN with a U missed measured ones by 0.5 eV on average, and was about as often too wide as too narrow.", "r²SCAN+U can choose the wrong magnetic order, or give one to a crystal that really has none."], "caution": "Some of these results are doubtful; see the notes after them.", "values": {"mean_surface_energy_J_per_m2": null, "ionisation_energy_eV": null, "electron_affinity_eV": null}, "structure": {"cell": {"a": 5.507, "c": 13.349}, "sites": [["Sr", "3a", 0, 0, 0], ["Bi", "3a", 0, 0, 0.4788], ["Mn", "3a", 0, 0, 0.2518], ["Fe", "3a", 0, 0, 0.7533], ["O", "9b", 0.0214, 0.554, 1.0109], ["O", "9b", 0.1139, 0.3425, 0.8399]], "relaxed_in": "r²SCAN+U (U = 1.7 eV on Mn and 2.5 eV on Fe)", "starting_structure": "a calculated one from the Materials Project", "slab": {"atoms": 100, "thickness_A": 22.2, "surface_cell": {"a": 5.51, "b": 9.54, "gamma": 90.0}}}, "ground_state": {"method": "r²SCAN+U", "program": "dft", "energy_above_hull_meV_per_atom": 8, "magnetic_order": "ferromagnetic"}, "notes_on_the_results": {"notes": ["As cut, the slab has an electric field inside, from a polar cut or from charge that passes between its sides, and it wasn't relaxed. Another termination of this face needn't have one. Such a field tilts a slab's levels, and makes its energy depend on its thickness. So its figures are unreliable, and none is given as a value."], "on_the_method": {"known_error": "None applies, since it gives no value."}}, "run_times": {"this_property": ["The learned potential PET-OMat, first guess at the structure, which DFT may not use (10 atoms): 11 s on 4 vCPUs (AMD EPYC).", "The learned potential PET-OMat, screening and relaxations of candidate slabs, 5 runs (at most 96 atoms): from 54 s (1 face) to 5.5 min (13 faces) on 16 vCPUs (AMD EPYC), summing to 12 min.", "r²SCAN+U single point, 33 runs (spin-polarised): from 16 s (20 atoms, 54 k-points) to 25 min (120 atoms, 35 k-points, cell with vacuum) on 16 vCPUs (AMD EPYC), summing to 2.5 h.", "r²SCAN+U single point, 7 runs (10 atoms, spin-polarised): from 24 s (96 k-points) to 85 s (312 k-points) on 4 vCPUs, summing to 5.0 min.", "r²SCAN+U relaxation in a fixed cell, 10 runs (spin-polarised, cell with vacuum): from 65 s (40 atoms, 9 k-points, 6 steps) to 13 min (80 atoms, 28 k-points, 7 steps) on 16 vCPUs (AMD EPYC), summing to 52 min.", "r²SCAN+U relaxation in a fixed cell (120 atoms, 20 k-points, spin-polarised, cell with vacuum, 10 steps): 12 min on 32 vCPUs (AMD EPYC).", "r²SCAN+U single point with band energies, 3 runs (spin-polarised, cell with vacuum): from 4.2 min (60 atoms, 24 k-points, bands at 29 k-points) to 24 min (120 atoms, 35 k-points, bands at 17 k-points) on 16 vCPUs (AMD EPYC), summing to 37 min.", "r²SCAN+U single point with band energies (10 atoms, 4×4×4 k-mesh, bands at 1 k-point, spin-polarised): 10 s on 4 vCPUs (AMD EPYC).", "HSE06 single point (10 atoms, 4×4×4 k-mesh, spin-polarised): 26 s on 16 vCPUs (Intel Xeon).", "HSE06 single point, 4 runs (spin-polarised, cell with vacuum): from 3.6 min (40 atoms, 9 k-points) to 16 min (80 atoms, 6 k-points) on 16 vCPUs (AMD EPYC), summing to 33 min.", "Together these used 83 vCPU-hours.", "These runs were for 9 cuts of its faces together."]}}